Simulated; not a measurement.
{"material": "amorphous SiO₂/largely crystalline HfO₂ with an oxide layer of 50% Nb and 50% Tb", "family": "dipole layers between amorphous silica and largely crystalline hafnia", "design": {"dopant": "Nb", "codopant": "Tb", "share": 50}, "added_cations_1e14_per_cm2": {"Nb": 3.63, "Tb": 3.63}, "method": "Learned potentials made this structure. NEP89 quenched the two films, and PET-MAD relaxed them, and then, with every mass set to 25 u, melted the middle of the stack at 5000 K, held it at 3200 K for 4.5 ps, cooled it to 1400 K in 9 ps and then to 100 K, and relaxed it. r²SCAN in our DFT code at 500 eV (PAW, Γ point, dipole correction) then relaxed it for up to 12 steps, towards 0.12 eV/Å. Atoms tagged 0 stayed where the potentials put them, and those tagged 2 moved as one body. The undoped stacks' and crystalline oxides' values were calculated beforehand in our DFT code, with the same PAW files. A threshold shift is the vacuum step of a blank, which is the same stack with a layer of HfO₂, less this stack's. The learned potential is poor for open 4f shells, so it melted Y in place of Tb, and only the DFT relaxation tells the two apart. There Tb is trivalent, with its 4f electrons held in the core, so their levels are left out of the gap.", "check_against_measurements": "This method missed its check: for six elements, differences between mean shifts were 0.32 V off, where 0.25 was allowed and predicting no change gives 0.44. That supports a large change's direction, and not its size. The other quantities are unchecked. No measured shift was compared for Nb. No measured shift was compared for Tb.", "limits": "There is no silicon channel, gate metal or fixed charge, and the layer was put at the interface by hand. The potentials have no explicit long-range electrostatics. PET-MAD's energies favour large dipoles more than r²SCAN's do, so it probably exaggerates differences between layers. The slab's free faces can set its gap. The melt's height is fixed by an assumed volume for each oxide, which the added thickness mostly repeats.", "note": "This is one small glass. Its step scatters from glass to glass by 0.6 to 1.2 V, depending on the layer, so only the mean of many is a prediction. A state's shares are as our DFT code divides it among the atoms, and another division would give other shares.", "caution": "Some of these results are doubtful; see the notes after them.", "zero_of_the_shifts": "The blank only adds HfO₂ to HfO₂, which should shift nothing, yet its vacuum step lies 0.26 ± 0.05 V from that of the stack with no layer, for an unknown cause. So the zero of these shifts is unsure by about that much, and those from the blank were mostly more negative than the measured ones. This layer's mean shift is negative from the blank and positive from the stack with no layer, so the calculation doesn't show which way it moves a threshold.", "threshold_shift_of_all_cells_V": {"mean": -0.138, "standard_error": 0.072, "cells": 128, "mean_from_the_stack_with_no_layer": 0.127}, "r2SCAN": {"vacuum_step_hafnia_less_silica_eV": -1.289, "slab_gap_eV": 3.869, "highest_filled_state_shares": {"O": 0.95, "Si": 0.0, "Hf": 0.05, "Nb": 0.0, "Tb": 0.0}, "lowest_empty_state_shares": {"O": 0.32, "Si": 0.01, "Hf": 0.02, "Nb": 0.63, "Tb": 0.01}, "threshold_shift_V": -0.212, "largest_force_left_eV_per_angstrom": 0.088, "dopants": {"Nb": {"effective_coordination_number": 4.36, "oxygen_bond_angstrom": 1.909, "share_of_its_oxygens_on_Si": 0.39, "share_of_its_oxygens_on_Hf": 0.28}, "Tb": {"effective_coordination_number": 5.13, "oxygen_bond_angstrom": 2.255, "share_of_its_oxygens_on_Si": 0.25, "share_of_its_oxygens_on_Hf": 0.5}}, "Si_O_Si_bridges": 42, "oxygens_on_one_Si": 11, "O_O_bonds": 0}, "structure_from_the_learned_potentials": {"cell_angstrom": [10.5, 10.5, 30.0], "elements": "O Si O O O O Si O O O Si O O O Si O O Si O Si O Si O O O Si O Si Si O Si Si O O O O Si O O O O O Si O O O O O Si Si Si Si O O O O O O O O Si O O Si Si Si O O Si O Si O O Hf O Hf Hf Hf Hf O Hf O Hf Hf O O Hf O Hf O Hf O Hf O O Hf O O O Hf O Hf O O O O O O O O O O Hf O O O O O O O O O O O Hf Hf Hf O Hf O O Hf O O O O Hf O Hf O Hf O O O Nb O Tb Nb O Tb O O O O O Tb O Nb O O Nb O O O Tb O O O", "tags": "010100001001101001000101011101000010001111011110110101011011111010010011112211221221121212112222111112212221122121222111122212211112121112222121111111111111111111111111", "positions_angstrom": [[2.121, 7.28, 5.441], [6.747, 8.414, 10.091], [10.264, 1.556, 8.176], [8.678, 9.043, 15.137], [2.691, 8.242, 7.93], [8.355, 8.876, 6.996], [4.831, 10.38, 6.325], [0.05, 10.174, 6.215], [8.241, 0.028, 12.823], [6.27, 8.581, 8.563], [0.687, 0.964, 6.952], [4.34, 7.489, 12.994], [1.427, 2.617, 10.178], [10.127, 7.461, 5.812], [1.337, 7.251, 11.626], [0.096, 8.623, 8.228], [5.405, 4.219, 6.591], [6.16, 5.443, 10.172], [1.073, 3.748, 7.781], [0.381, 2.865, 8.935], [3.674, 9.359, 5.746], [8.406, 3.299, 10.676], [3.021, 3.514, 5.918], [0.427, 6.192, 17.006], [0.8, 4.905, 5.457], [9.142, 10.266, 14.152], [9.488, 1.855, 18.799], [3.607, 3.239, 13.74], [0.868, 6.426, 6.025], [7.042, 4.093, 10.156], [1.425, 3.586, 6.206], [3.498, 0.993, 8.547], [4.831, 1.484, 5.851], [4.603, 10.494, 7.917], [7.936, 9.462, 10.405], [6.742, 6.724, 6.834], [9.913, 8.779, 6.766], [4.023, 2.496, 8.149], [3.392, 0.984, 10.16], [3.308, 2.943, 12.161], [10.24, 10.394, 11.141], [8.717, 3.948, 12.094], [6.857, 8.356, 7.078], [5.041, 5.471, 11.37], [2.418, 6.091, 12.119], [9.588, 3.602, 9.586], [7.113, 6.798, 10.379], [1.055, 6.288, 7.643], [3.988, 6.035, 12.447], [4.108, 5.653, 15.446], [1.317, 7.613, 8.533], [0.888, 10.088, 12.265], [0.813, 2.128, 5.802], [1.795, 8.781, 11.991], [2.126, 0.716, 7.695], [4.857, 10.114, 13.186], [4.752, 2.289, 14.412], [6.137, 9.443, 6.082], [8.212, 1.655, 10.723], [1.472, 7.16, 10.028], [5.41, 8.689, 12.667], [1.823, 0.908, 12.271], [2.435, 1.833, 18.681], [5.452, 5.758, 7.204], [8.636, 0.171, 11.243], [3.242, 7.932, 6.413], [4.287, 6.706, 6.597], [5.504, 8.762, 11.052], [4.372, 2.923, 6.606], [5.309, 5.519, 8.811], [2.483, 1.892, 11.177], [0.162, 9.904, 13.699], [4.223, 7.289, 20.732], [7.751, 5.943, 19.16], [2.513, 3.442, 22.538], [4.264, 4.856, 23.024], [4.211, 5.877, 19.249], [9.51, 3.249, 20.404], [4.263, 10.103, 23.037], [6.018, 5.968, 22.744], [5.963, 8.437, 20.428], [9.512, 3.438, 22.542], [0.763, 4.853, 23.024], [2.525, 8.457, 20.41], [2.487, 4.56, 18.889], [2.513, 0.716, 22.741], [9.527, 8.431, 20.5], [4.262, 8.729, 24.509], [0.771, 0.57, 19.16], [7.759, 3.48, 24.496], [4.276, 0.599, 19.072], [5.914, 6.964, 18.936], [9.514, 2.187, 24.126], [2.512, 8.69, 22.554], [4.26, 3.484, 24.495], [0.764, 10.101, 23.037], [7.783, 2.08, 20.656], [9.535, 7.122, 18.896], [6.084, 1.858, 18.842], [0.782, 5.863, 19.157], [4.437, 1.246, 16.917], [7.765, 4.854, 23.027], [0.763, 6.288, 24.555], [7.748, 7.308, 20.638], [4.264, 1.045, 24.554], [6.01, 3.443, 22.54], [6.011, 8.691, 22.554], [5.985, 9.846, 18.971], [7.699, 4.641, 20.84], [0.764, 1.044, 24.556], [0.766, 3.482, 24.494], [9.471, 4.648, 18.966], [2.514, 7.435, 24.133], [4.299, 4.594, 20.836], [7.769, 6.287, 24.557], [9.513, 0.71, 22.746], [6.015, 0.716, 22.743], [0.45, 3.253, 16.546], [0.752, 2.07, 20.583], [4.236, 2.067, 20.499], [0.742, 9.824, 20.866], [9.515, 5.966, 22.739], [9.512, 8.687, 22.552], [4.263, 6.289, 24.553], [6.049, 3.218, 20.426], [7.762, 10.101, 23.039], [6.014, 2.192, 24.124], [5.116, 6.879, 15.591], [2.477, 3.189, 20.363], [2.528, 9.855, 18.92], [0.466, 0.533, 17.087], [2.514, 2.192, 24.123], [4.254, 9.838, 20.854], [2.512, 5.968, 22.739], [5.76, 9.494, 15.658], [0.788, 7.296, 20.642], [7.718, 0.565, 19.222], [7.764, 1.042, 24.559], [9.515, 7.434, 24.133], [0.764, 8.729, 24.509], [6.015, 7.437, 24.135], [2.561, 7.049, 18.847], [7.759, 8.728, 24.51], [7.931, 0.643, 17.176], [4.638, 0.28, 14.986], [9.251, 1.192, 14.926], [2.183, 1.728, 16.42], [9.232, 1.901, 16.689], [10.36, 7.0, 12.119], [5.93, 3.011, 16.948], [2.553, 6.021, 15.41], [6.778, 8.211, 13.369], [8.054, 3.3, 16.533], [2.331, 3.328, 14.726], [9.522, 9.709, 18.9], [9.696, 8.38, 17.048], [7.606, 6.171, 14.719], [6.876, 7.696, 15.369], [4.207, 4.915, 13.772], [0.772, 4.586, 20.856], [0.953, 4.919, 15.704], [7.791, 9.813, 20.888], [2.882, 0.007, 15.158], [10.328, 5.216, 14.388], [8.798, 5.868, 12.924], [7.75, 7.491, 17.055], [4.45, 4.513, 16.497], [6.08, 4.463, 18.775]]}, "structure_after_r2SCAN": {"cell_angstrom": [10.5, 10.5, 30.0], "elements": "O Si O O O O Si O O O Si O O O Si O O Si O Si O Si O O O Si O Si Si O Si Si O O O O Si O O O O O Si O O O O O Si Si Si Si O O O O O O O O Si O O Si Si Si O O Si O Si O O Hf O Hf Hf Hf Hf O Hf O Hf Hf O O Hf O Hf O Hf O Hf O O Hf O O O Hf O Hf O O O O O O O O O O Hf O O O O O O O O O O O Hf Hf Hf O Hf O O Hf O O O O Hf O Hf O Hf O O O Nb O Tb Nb O Tb O O O O O Tb O Nb O O Nb O O O Tb O O O", "tags": "010100001001101001000101011101000010001111011110110101011011111010010011112211221221121212112222111112212221122121222111122212211112121112222121111111111111111111111111", "positions_angstrom": [[2.121, 7.28, 5.441], [6.651, 8.398, 10.116], [10.264, 1.556, 8.176], [8.414, 9.209, 15.134], [2.691, 8.242, 7.93], [8.355, 8.876, 6.996], [4.831, 10.38, 6.325], [0.05, 10.174, 6.215], [8.097, 0.097, 12.776], [6.27, 8.581, 8.563], [0.687, 0.964, 6.952], [4.202, 7.436, 12.891], [1.4, 2.584, 10.176], [10.127, 7.461, 5.812], [1.23, 7.195, 11.612], [0.096, 8.623, 8.228], [5.405, 4.219, 6.591], [6.098, 5.414, 10.199], [1.073, 3.748, 7.781], [0.381, 2.865, 8.935], [3.674, 9.359, 5.746], [8.39, 3.228, 10.656], [3.021, 3.514, 5.918], [0.182, 6.329, 16.904], [0.8, 4.905, 5.457], [8.944, 10.392, 14.141], [9.146, 2.08, 18.65], [3.451, 3.2, 13.73], [0.868, 6.426, 6.025], [7.038, 4.105, 10.212], [1.425, 3.586, 6.206], [3.498, 0.993, 8.547], [4.831, 1.484, 5.851], [4.603, 10.494, 7.917], [7.864, 9.4, 10.435], [6.742, 6.724, 6.834], [9.913, 8.779, 6.766], [4.023, 2.496, 8.149], [3.37, 0.952, 10.157], [3.225, 2.89, 12.146], [10.147, 10.334, 11.158], [8.718, 3.744, 12.122], [6.857, 8.356, 7.078], [4.936, 5.372, 11.353], [2.281, 6.003, 12.092], [9.574, 3.591, 9.583], [7.001, 6.788, 10.459], [1.055, 6.288, 7.643], [3.857, 5.968, 12.391], [3.928, 5.61, 15.368], [1.317, 7.613, 8.533], [0.759, 10.053, 12.321], [0.813, 2.128, 5.802], [1.611, 8.692, 12.156], [2.126, 0.716, 7.695], [4.575, 10.099, 13.17], [4.575, 2.245, 14.423], [6.137, 9.443, 6.082], [8.151, 1.598, 10.593], [1.534, 7.238, 10.036], [5.194, 8.717, 12.619], [1.748, 0.831, 12.239], [2.059, 2.024, 18.576], [5.452, 5.758, 7.204], [8.548, 0.146, 11.211], [3.242, 7.932, 6.413], [4.287, 6.706, 6.597], [5.371, 8.795, 11.006], [4.372, 2.923, 6.606], [5.309, 5.519, 8.811], [2.431, 1.825, 11.173], [-0.02, 10.005, 13.743], [3.855, 7.511, 20.63], [7.401, 6.184, 18.947], [2.139, 3.675, 22.424], [3.89, 5.089, 22.91], [3.84, 6.111, 19.149], [9.126, 3.492, 20.286], [3.889, 10.336, 22.923], [5.644, 6.201, 22.629], [5.606, 8.644, 20.315], [9.138, 3.671, 22.428], [0.389, 5.086, 22.91], [2.151, 8.674, 20.317], [2.133, 4.774, 18.776], [2.139, 0.949, 22.627], [9.154, 8.655, 20.394], [3.888, 8.962, 24.395], [0.384, 0.783, 19.067], [7.385, 3.714, 24.382], [3.892, 0.806, 19.014], [5.528, 7.182, 18.809], [9.14, 2.42, 24.012], [2.139, 8.923, 22.44], [3.886, 3.717, 24.38], [0.39, 10.335, 22.923], [7.428, 2.298, 20.516], [9.269, 7.348, 18.807], [5.652, 2.052, 18.814], [0.436, 6.081, 19.091], [4.104, 1.242, 16.867], [7.391, 5.087, 22.913], [0.389, 6.521, 24.44], [7.391, 7.531, 20.457], [3.89, 1.278, 24.44], [5.636, 3.677, 22.426], [5.637, 8.924, 22.44], [5.632, 10.049, 18.872], [7.351, 4.866, 20.727], [0.39, 1.277, 24.441], [0.392, 3.715, 24.38], [9.113, 4.867, 18.831], [2.14, 7.668, 24.019], [3.954, 4.825, 20.711], [7.395, 6.521, 24.443], [9.139, 0.944, 22.632], [5.642, 0.949, 22.629], [0.196, 3.346, 16.472], [0.366, 2.296, 20.474], [3.836, 2.3, 20.425], [0.347, 10.054, 20.748], [9.141, 6.199, 22.625], [9.138, 8.92, 22.438], [3.889, 6.522, 24.439], [5.687, 3.476, 20.31], [7.388, 10.334, 22.925], [5.64, 2.425, 24.01], [5.021, 6.764, 15.49], [2.101, 3.396, 20.248], [2.132, 10.054, 18.819], [0.092, 0.586, 17.002], [2.14, 2.425, 24.009], [3.88, 10.054, 20.745], [2.138, 6.201, 22.624], [5.47, 9.426, 15.669], [0.436, 7.518, 20.587], [7.331, 0.785, 19.108], [7.39, 1.276, 24.445], [9.141, 7.667, 24.019], [0.39, 8.962, 24.395], [5.641, 7.67, 24.021], [2.189, 7.275, 18.758], [7.385, 8.961, 24.396], [7.385, 1.128, 17.051], [4.368, 0.216, 15.002], [9.005, 1.34, 14.874], [1.869, 1.702, 16.305], [8.922, 2.188, 16.578], [10.219, 6.888, 11.931], [5.73, 2.993, 16.822], [2.399, 6.078, 15.342], [6.559, 8.319, 13.363], [7.826, 3.602, 16.297], [2.135, 3.313, 14.652], [9.081, 9.932, 18.782], [9.518, 8.574, 16.968], [7.551, 6.282, 14.592], [6.7, 7.72, 15.284], [4.056, 4.871, 13.732], [0.396, 4.808, 20.745], [0.78, 5.024, 15.683], [7.411, 10.036, 20.786], [2.609, -0.08, 15.135], [10.253, 5.288, 14.293], [8.696, 5.746, 12.808], [7.538, 7.518, 17.007], [4.164, 4.441, 16.4], [5.823, 4.652, 18.624]]}, "notes_on_the_results": {"known_limit": "Where our DFT code holds a lanthanide's 4f shell in the core, it uses pslibrary's PAW files with an added f projector. That projector was set by agreement with VASP, so a repeat in VASP isn't wholly independent. "}, "run_times": ["melt and quench of 2 cells with the learned potential PET-MAD, 64 runs (168 atoms): 2,110 to 5,756 s each on 4 vCPUs (AMD EPYC, Intel Xeon).", "r²SCAN relaxation in our DFT code, 128 runs (168 atoms): 141 to 1,227 s each on 16 vCPUs (AMD EPYC, Intel Xeon).", "HSE06 single point in our DFT code, 4 runs (168 atoms): 643 to 1,823 s each on 16 vCPUs (AMD EPYC, Intel Xeon)."]}